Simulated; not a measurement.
{"formula": "Nd2Be2SiO7", "space_group": "P-42_1m", "property": "dielectric response", "method": {"name": "r²SCAN perturbation theory, at 0 K", "program": "our DFT code", "known_error": "In our tests against measurements, in r²SCAN, electronic permittivities of main-group and closed-shell compounds were typically 4% too high (65 crystals), and static ones under 20 were 4% off (85, mostly measured at room temperature); in oxides with 4f in the core, three electronic ones were within 7% and four static ones under 30 were 1 to 22% off."}, "notes": ["The indices and the reflectance, at normal incidence, hold well below the gap and above the vibrations, and the polarisability is by Clausius and Mossotti's relation. A single permittivity is a mean over directions, and the single index and the reflectance follow from the mean electronic permittivity. The principal indices are listed lowest first, and the birefringence is their spread.", "Tensors have x along a and y in the plane of a and b, and a Born tensor is that of the atom at its site's listed position, with a row for each direction of the field. An element's sites are numbered in the structure's order.", "The listed frequencies are harmonic, at Γ and transverse, with each degenerate set given once. Stability away from Γ wasn't calculated.", "The static permittivity is for a cell that keeps its shape, so it leaves out any part from a piezoelectric strain.", "The remaining notes are on the crystal's structure and ground state.", "Nd is calculated as trivalent, with its 4f electrons held in the core, so their moment and levels are left out. Its PAW file is pslibrary's, regenerated with an added f projector that was set by agreement with VASP.", "The gap in r²SCAN is usually too narrow, but the 4f levels that are left out, above all Pr's and Tb's, can really lie inside a wide gap, and make the real one narrower still."], "structure": {"cell": {"a": 7.471, "c": 4.872}, "sites": [["Nd", "4e", 0.1604, 0.6604, 0.494], ["Be", "4e", 0.365, 0.865, 0.0359], ["Si", "2a", 0, 0, 0], ["O", "2c", 0, 0.5, 0.8312], ["O", "4e", 0.3592, 0.8592, 0.7128], ["O", "8f", 0.0766, 0.1641, 0.8103]], "relaxed_in": "r²SCAN", "starting_structure": "a measured one from the Crystallography Open Database"}, "values": {"static_permittivity": 10.3, "electronic_permittivity": 3.49, "ionic_permittivity": 6.82, "refractive_index": 1.87, "principal_refractive_indices": [1.841, 1.881, 1.881], "birefringence": 0.04, "reflectance_below_the_gap": 0.092, "electronic_polarisability_Å3_per_formula_unit": 14.7, "static_permittivity_tensor": [[10.7, 0, 0], [0, 10.7, 0], [0, 0, 9.44]], "electronic_permittivity_tensor": [[3.54, 0, 0], [0, 3.54, 0], [0, 0, 3.39]], "born_charges_e": [{"site": "Nd", "mean": 3.83, "tensor": [[3.97, 0.52, -0.01], [0.52, 3.97, -0.01], [-0.16, -0.16, 3.56]]}, {"site": "Be", "mean": 1.85, "tensor": [[1.71, -0.02, 0.01], [-0.02, 1.71, 0.01], [0.14, 0.14, 2.14]]}, {"site": "Si", "mean": 3.4, "tensor": [[3.43, 0.12, 0], [-0.12, 3.43, 0], [0, 0, 3.33]]}, {"site": "O1", "mean": -2.14, "tensor": [[-2.08, 0.05, 0], [0.05, -2.08, 0], [0, 0, -2.24]]}, {"site": "O2", "mean": -2.26, "tensor": [[-2.24, -0.32, -0.03], [-0.32, -2.24, -0.03], [-0.02, -0.02, -2.31]]}, {"site": "O3", "mean": -2.03, "tensor": [[-1.92, -0.23, 0.29], [-0.15, -2.19, 0.26], [0.26, 0.34, -1.97]]}], "infrared_active_frequencies_cm-1": [99, 159, 193, 218, 239, 240, 274, 287, 325, 368, 385, 402, 423, 433, 461, 476, 536, 548, 553, 628, 644, 755, 764, 884, 898, 902, 937, 993], "permittivity_that_each_adds": [0.08, 0.01, 1.87, 0.74, 0.56, 0.12, 0.39, 0.18, 0.16, 0.28, 0.51, 0.03, 0.1, 0.01, 0.0, 0.22, 0.59, 0.02, 0.13, 0.01, 0.08, 0.1, 0.05, 0.02, 0.25, 0.02, 0.28, 0.02], "other_optical_frequencies_cm-1": [99, 120, 146, 160, 234, 249, 290, 292, 307, 334, 360, 400, 455, 477, 515, 567, 588, 621, 734, 859, 870, 877, 903], "highest_polar_longitudinal_frequency_cm-1": 1075}, "ground_state": {"method": "r²SCAN", "program": "our DFT code", "energy_above_hull_meV_per_atom": 0, "magnetic_order_without_4f_moments": "none"}, "notes_on_the_results": {"notes": ["Of the 6.82 that the ions add to the mean permittivity, 1.87 comes from the vibration at 193 cm⁻¹ (kinetic energy 51% O, 28% Nd and 16% Si), 0.74 from that at 218 cm⁻¹ (62% Nd and 30% O) and 0.59 from that at 536 cm⁻¹ (51% Be and 44% O). The polar vibrations' mean frequency, weighted by what each adds and taken over inverse squares, is 263 cm⁻¹. That leaves out those under 193 cm⁻¹, which together add only 0.08.", "The lowest optical vibration's kinetic energy is 87% Nd and 11% O, and the highest one's 56% O, 23% Si and 21% Be."]}, "run_times": {"this_property": ["Our DFT code, r²SCAN DFPT Γ-point phonons, permittivity and Born charges with their ground state (24 atoms, 45 k-points, 96-point k-mesh for the field's response in a reduced basis): 6.6 min on 16 vCPUs (Intel Xeon)."]}}